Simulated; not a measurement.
{"title": "H* + H* → H₂(g), at neighbouring atoms of two dimers in one row (Ge–H and Ge–H) on Si(001)-2×1, with its top layer of Ge", "sort": "recombinative desorption", "process": "epitaxy on Si from the vapour, or its doping, pretreatment or contamination", "equation": "H* + H* → H₂(g)", "surface": "Si(001)-2×1, with its top layer of Ge: rows of dimers, eight to a cell. It is clean but for the reacting site. The site is neighbouring atoms of two dimers in one row (Ge and Ge), which each bear H. In the equation, * marks a group on the surface.", "series": [{"series": "recombinative desorption, as the top layers change (reaction: H* + H* → H₂(g); crystal: Si; face: (001)-2×1; cover of the other sites: none; site: neighbouring atoms of two dimers in one row)", "what_changes": "the top layers", "here": "with its top layer of Ge, at neighbouring atoms of two dimers in one row (Ge–H and Ge–H)"}, {"series": "recombinative desorption, as the site changes (reaction: H* + H* → H₂(g); crystal: Si; face: (001)-2×1; cover of the other sites: none; top layers: with its top layer of Ge)", "what_changes": "the site", "here": "at neighbouring atoms of two dimers in one row (Ge–H and Ge–H)"}, {"series": "recombinative desorption, as the reaction changes (crystal: Si; face: (001)-2×1; cover of the other sites: none; site: neighbouring atoms of two dimers in one row; top layers: with its top layer of Ge)", "what_changes": "the reaction", "here": "H* + H* → H₂(g), at neighbouring atoms of two dimers in one row (Ge–H and Ge–H)"}, {"series": "recombinative desorption, as the cover of the other sites changes (reaction: H* + H* → H₂(g); crystal: Si; face: (001)-2×1; top layers: with its top layer of Ge; at neighbouring atoms of two dimers in one row (Ge–H and Ge–H))", "what_changes": "the cover of the other sites", "here": "none"}], "method": {"slab": "The slab has 7 atomic layers, and was built at the bulk's r²SCAN+rVV10 lattice constants. Its lowest two layers are held, as is the underside's ending of H. The top's reconstruction and cover were chosen, and weren't tested against others. For this record DFT relaxed all but the 64 held atoms of the slab's 146 (Ge₁₆Si₉₆H₃₄), in a periodic cell of 15.37 by 15.37 Å at 90° (2.36 nm²) that is 25 Å high.", "dft": "Plane-wave PAW DFT in our DFT code, with a cutoff of 510 eV (around which the plane waves fade out), the single k-point (0.25, 0.25), Gaussian smearing of 0.02 eV and a dipole correction. Each gas is one molecule in a box, at the same cutoff. Structures were converged on r²SCAN+rVV10's own forces, to 0.03 eV/Å unless a doubt says otherwise, by our optimiser, in which a learned potential only chooses the next point. Each energy is then a single point with a search for lower electronic states, magnetic ones included. The values in HSE06-D3(BJ), rev-vdW-DF2 and RPBE are such single points on r²SCAN+rVV10's structures, and not those methods' own minima or saddles. RPBE has no dispersion term, so can put a state that dispersion binds, as it does a large adsorbed molecule, far too high.", "search": "Paths were searched with the potential PET-MAD (PET-MAD-S 1.6, learned from r²SCAN without spin), with D3(BJ) added. From 1 choice of reacting atoms it relaxed 96 poses with the bonds half made, tried to climb from 2 of them to saddles, and drove the bonds from 10 other starts, and found 12 paths, repeats included. 2 of the lowest paths were then tried in DFT. The record gives one that runs downhill from the gas if there is one, and otherwise the lowest, preferring those without side reactions. Each saddle has a negative curvature in DFT, and was followed down on both sides. A lower path, or another reaction altogether, may exist.", "zero_point_terms": "They are harmonic, from the vibrations of 9 atoms at and around the reacting bonds, with all the others held. Each is for r²SCAN+rVV10's own states, and needn't suit a method whose value is between others."}, "known_errors": ["This sort of step missed our check against measurements. Against 6 measured barriers to the desorption of H₂ from Si, Ge and diamond, and of HCl and HBr from Ge, with zero-point terms added and the lowest of our mechanisms for each, r²SCAN+rVV10 was off by 0.33 eV on average (15% of their mean size), and too high in 4. On the same structures the error was 0.34 eV (15%) in HSE06-D3(BJ), 0.43 eV (19%) in rev-vdW-DF2, 0.49 eV (21%) in RPBE. Of 8 differences over 0.3 eV between those cases, r²SCAN+rVV10 had the right sign in 8, and was off by 0.63 eV (39%) on average. Most of the references rest on desorption peaks with an assumed prefactor, and are uncertain by about 15%. The largest misses, on diamond, are each for one mechanism. ", "In 94 random steps of this kind, a second search with two to four times the tries found a path more than 0.1 eV lower, or one with no barrier, in 6, where barriers averaged 1.0 eV. Six slower ones hadn't ended, and neither search can find a mechanism that wasn't among its routes.", "On our structures, mostly of non-metals, VASP's single points repeated 133 of r²SCAN+rVV10's barriers to 0.008 eV on average (1% of their mean size), and 159 reaction energies to 0.012 eV (1%). A finer k-mesh moved such values by under 0.01 eV on average (under 1%), and by 0.17 eV at most.", "Energies are electronic ones, extrapolated to no smearing, with no zero-point, thermal or entropy terms and no spin–orbit coupling. They hold for this slab and coverage, and the slab's size wasn't varied for this case."], "doubts": ["Some of these results are doubtful; see the notes after them."], "reacting_bonds": {"site_and_mechanism": "the two groups join and leave", "bonds_to_form": ["H145–H146"], "bonds_to_break": ["Ge11–H145", "Ge15–H146"]}, "outcome": "One saddle was found on the path.", "values": [{"quantity": "barrier", "definition": "The energy of the saddle less that of the path's start.", "eV": {"r²SCAN+rVV10": 1.5, "HSE06-D3(BJ)": 1.57, "rev-vdW-DF2": 1.28, "RPBE": 1.32}, "agreement": "The slab's 3 methods with dispersion span 0.29 eV, or 19% of r²SCAN+rVV10's value.", "zero_point_term_to_add_eV": {"r²SCAN+rVV10": -0.12}}, {"quantity": "reverse barrier", "definition": "The energy of the saddle less that of the path's end.", "eV": {"r²SCAN+rVV10": 0.55, "HSE06-D3(BJ)": 0.7, "rev-vdW-DF2": 0.66, "RPBE": 0.77}, "agreement": "The slab's 3 methods with dispersion span 0.15 eV, or 27% of r²SCAN+rVV10's value.", "zero_point_term_to_add_eV": {"r²SCAN+rVV10": -0.03}}, {"quantity": "reaction energy", "definition": "The energy of the products apart less that of the surface before the step. It's negative where the step releases energy. The surface after is the lowest of 3 relaxed forms.", "eV": {"r²SCAN+rVV10": 0.99, "HSE06-D3(BJ)": 0.91, "rev-vdW-DF2": 0.49, "RPBE": 0.31}, "agreement": "The slab's 3 methods with dispersion agree on the sign, and span 0.50 eV, or 51% of r²SCAN+rVV10's value. RPBE, without dispersion, has the same sign as r²SCAN+rVV10.", "zero_point_term_to_add_eV": {"r²SCAN+rVV10": -0.14}}, {"quantity": "reaction energy before anything leaves", "definition": "The energy of the path's end less that of the surface before the step.", "eV": {"r²SCAN+rVV10": 0.91, "HSE06-D3(BJ)": 0.8, "rev-vdW-DF2": 0.42, "RPBE": 0.34}, "agreement": "The slab's 3 methods with dispersion agree on the sign, and span 0.49 eV, or 54% of r²SCAN+rVV10's value. RPBE, without dispersion, has the same sign as r²SCAN+rVV10.", "zero_point_term_to_add_eV": {"r²SCAN+rVV10": -0.08}}, {"quantity": "desorption energy of what leaves", "definition": "The energy of the products apart less that of the path's end. It includes the surface's relaxation afterwards, and no barrier to it was searched for.", "eV": {"r²SCAN+rVV10": 0.08, "HSE06-D3(BJ)": 0.11, "rev-vdW-DF2": 0.07, "RPBE": -0.03}, "agreement": "The slab's 3 methods with dispersion agree on the sign, and span 0.04 eV.", "zero_point_term_to_add_eV": {"r²SCAN+rVV10": -0.05}}], "rate_constants": {"about": "log₁₀ of rates in s⁻¹ over one saddle at one site, by harmonic transition-state theory. Each takes its method's energies, and r²SCAN+rVV10's quantum vibrations of the atoms that the zero-point terms cover, with those under 50 cm⁻¹ raised to that. The spread is that of the methods with dispersion. It isn't the whole error, since tunnelling, other paths, anharmonic motion and the other atoms' entropy are left out. None is given where a barrier is too low for the theory, or from a molecule that the method binds by under 3kT. They haven't been checked against measurements, and aren't rates of growth or etching.", "tables": [{"of": "From the path's start over the saddle.", "rates": [{"celsius": 400, "log10_per_second": {"r²SCAN+rVV10": 2.7, "HSE06-D3(BJ)": 2.1, "rev-vdW-DF2": 4.3, "RPBE": 4.0}, "spread_in_decades": 2.2}, {"celsius": 600, "log10_per_second": {"r²SCAN+rVV10": 5.1, "HSE06-D3(BJ)": 4.7, "rev-vdW-DF2": 6.4, "RPBE": 6.2}, "spread_in_decades": 1.7}, {"celsius": 800, "log10_per_second": {"r²SCAN+rVV10": 6.7, "HSE06-D3(BJ)": 6.3, "rev-vdW-DF2": 7.7, "RPBE": 7.5}, "spread_in_decades": 1.4}, {"celsius": 1000, "log10_per_second": {"r²SCAN+rVV10": 7.7, "HSE06-D3(BJ)": 7.4, "rev-vdW-DF2": 8.6, "RPBE": 8.4}, "spread_in_decades": 1.2}]}]}, "states": {"about": "All of these are r²SCAN+rVV10's, unless a key names another method. An atom's number is its place in the cell, and a bonded neighbour is any atom within about 1.3 times the sum of the covalent radii, which at a saddle can be a mere contact. Energies count from the surface before the step, with any arriving gas far away. An imaginary wavenumber is from DFT's curvature along a direction that the optimiser's model gave, so its size is a lower limit. Stiff vibrations are the harmonic ones above 1300 cm⁻¹, of the atoms around the reacting bonds alone. Bader's charges are left out where their basins were doubtful, and on a slab with covalent bonds between like atoms, where their signs can mislead. Löwdin's are on another scale, and are too positive by the electrons that their orbitals miss, as their mean shows. Atoms' moments are Hirshfeld's. A slab's gap and edges are those of the whole thin slab at its k-points, surface states and underside included, so they aren't the material's own. Those points omit Γ, so they can overstate even the slab's gap, and serve only to compare states. Where a molecule has no bound empty level, its LUMO is a state of its box. The dipole is the whole cell's, and is positive where its positive end is on top.", "in_order": [{"state": "the surface before the step", "is": "a minimum", "energy_eV": 0.0, "lengths_Å": {"H145–H146": 3.9, "Ge11–H145": 1.53, "Ge15–H146": 1.54}, "stiff_vibrations_per_cm": [2063, 2070], "bonded_neighbours_Å": {"Ge11": "H145 1.53, Si23 2.38, Si27 2.38, Ge12 2.50", "Ge15": "H146 1.54, Si27 2.38, Si31 2.38, Ge16 2.51", "H145": "Ge11 1.53", "H146": "Ge15 1.54"}, "loewdin_charges_e": {"Ge11": 0.06, "Ge15": 0.06, "H145": -0.01, "H146": -0.01, "mean of all atoms": 0.04}, "moments_muB": {"cell": 0.0, "Ge12": 0.5, "Ge16": -0.49}, "gap_eV": {"r²SCAN+rVV10": 0.73, "HSE06-D3(BJ)": 1.08}, "band_edges_from_the_vacuum_eV": {"r²SCAN+rVV10": {"highest_filled": -5.13, "lowest_empty": -4.39}, "HSE06-D3(BJ)": {"highest_filled": -5.22, "lowest_empty": -4.15}}, "dipole_e_Å": -0.02}, {"state": "the path's start", "is": "a minimum", "energy_eV": -0.04, "lengths_Å": {"H145–H146": 3.9, "Ge11–H145": 1.53, "Ge15–H146": 1.54}, "stiff_vibrations_per_cm": [2039, 2079], "bonded_neighbours_Å": {"Ge11": "H145 1.53, Si23 2.38, Si27 2.38, Ge12 2.49", "Ge15": "H146 1.54, Si27 2.38, Si31 2.39, Ge16 2.57", "H145": "Ge11 1.53", "H146": "Ge15 1.54"}, "loewdin_charges_e": {"Ge11": 0.07, "Ge15": 0.03, "H145": 0.0, "H146": -0.02, "mean of all atoms": 0.04}, "gap_eV": {"r²SCAN+rVV10": 0.8, "HSE06-D3(BJ)": 1.12}, "dipole_e_Å": -0.05}, {"state": "the saddle", "is": "a saddle", "energy_eV": 1.46, "lengths_Å": {"H145–H146": 1.06, "Ge11–H145": 1.83, "Ge15–H146": 1.81}, "angles_deg": {"Ge11–H145–H146": 135, "Ge15–H146–H145": 130}, "imaginary_wavenumber_per_cm": 1014, "bonded_neighbours_Å": {"Ge11": "H145 1.83, Si27 2.37, Si23 2.44, Ge12 2.49", "Ge15": "H146 1.81, Si27 2.37, Si31 2.44, Ge16 2.58", "H145": "Ge11 1.83", "H146": "Ge15 1.81"}, "loewdin_charges_e": {"Ge11": -0.05, "Ge15": 0.06, "H145": 0.04, "H146": -0.01, "mean of all atoms": 0.04}, "gap_eV": {"r²SCAN+rVV10": 0.84, "HSE06-D3(BJ)": 1.21}, "dipole_e_Å": -0.04}, {"state": "the path's end", "is": "a minimum", "energy_eV": 0.91, "lengths_Å": {"H145–H146": 0.75, "Ge11–H145": 3.89, "Ge15–H146": 2.87}, "stiff_vibrations_per_cm": [4341], "bonded_neighbours_Å": {"Ge11": "Si27 2.45, Si23 2.45, Ge12 2.52", "Ge15": "Si31 2.37, Si27 2.37, Ge16 2.52", "H145": "H146 0.75", "H146": "H145 0.75"}, "loewdin_charges_e": {"Ge11": -0.16, "Ge15": 0.19, "H145": 0.04, "H146": 0.05, "mean of all atoms": 0.04}, "gap_eV": {"r²SCAN+rVV10": 0.89, "HSE06-D3(BJ)": 1.31}, "dipole_e_Å": -0.03}, {"state": "the surface after the step", "is": "a minimum", "bonded_neighbours_Å": {"Ge11": "Si23 2.45, Si27 2.45, Ge12 2.51", "Ge15": "Si31 2.37, Si27 2.37, Ge16 2.51"}, "loewdin_charges_e": {"Ge11": -0.15, "Ge15": 0.19, "mean of all atoms": 0.04}, "gap_eV": {"r²SCAN+rVV10": 0.88, "HSE06-D3(BJ)": 1.3}, "band_edges_from_the_vacuum_eV": {"r²SCAN+rVV10": {"highest_filled": -5.35, "lowest_empty": -4.47}, "HSE06-D3(BJ)": {"highest_filled": -5.5, "lowest_empty": -4.21}}, "dipole_e_Å": -0.07}, {"state": "the leaving gas", "is": "a molecule of H₂", "lengths_Å": {"H145–H146": 0.74}, "stiff_vibrations_per_cm": [4427], "bonded_neighbours_Å": {"H145": "H146 0.74", "H146": "H145 0.74"}, "loewdin_charges_e": {"H145": 0.04, "H146": 0.04, "mean of all atoms": 0.04}, "homo_lumo_gap_eV": {"r²SCAN+rVV10": 10.91, "HSE06-D3(BJ)": 11.49}}]}, "structures": {"about": "Positions in Å of the reacting groups and the atoms that hold them, with the vacuum along +z. The slab is periodic in its plane, so two bonded atoms may be printed a cell apart. The minima and saddles are r²SCAN+rVV10's.", "the path's start": "Ge11 8.33 7.70 14.98; Ge12 10.78 7.71 14.58; Ge15 8.41 11.56 15.06; Ge16 10.95 11.55 15.42; Si23 7.74 5.77 13.72; Si27 7.76 9.67 13.77; Si31 7.79 13.51 13.81; H145 7.98 7.64 16.47; H146 7.70 11.53 16.43", "the saddle": "Ge11 8.28 7.87 15.08; Ge12 10.71 7.74 14.56; Ge15 8.49 11.39 14.94; Ge16 11.01 11.50 15.42; Si23 7.71 5.85 13.85; Si27 7.80 9.61 13.53; Si31 7.76 13.48 13.91; H145 8.00 9.21 16.30; H146 8.00 10.26 16.27", "the path's end": "Ge11 8.21 7.70 15.40; Ge12 10.60 7.69 14.60; Ge15 8.62 11.53 14.61; Ge16 11.01 11.53 15.41; Si23 7.76 5.90 13.80; Si27 7.76 9.48 13.78; Si31 7.76 13.58 13.78; H145 7.23 11.08 17.05; H146 7.23 11.82 17.10"}, "notes_on_the_results": {"doubts": ["A further relaxation, which began with an unpaired electron on each lone dangling bond, lowered the surface before the step by 0.13 eV in r²SCAN+rVV10, and the values use that form. The way to it wasn't calculated, and any other state with two such bonds may be too high by about as much."]}, "run_times": ["relaxations with the learned potential PET-MAD and D3(BJ) (146 atoms): 22 s on 8 vCPUs (Intel Xeon).", "r²SCAN+rVV10 relaxation in our DFT code, with the learned potential PET-MAD choosing the steps, 7 runs (144 to 148 atoms): 55 to 171 s each on 16 vCPUs (AMD EPYC, Intel Xeon).", "r²SCAN+rVV10 single point in our DFT code, with a search for lower electronic states, 10 runs (144 to 146 atoms): 93 to 501 s each on 16 vCPUs (AMD EPYC, Intel Xeon).", "search for the step's paths with the learned potential PET-MAD and D3(BJ) (146 atoms): 398 s on 16 vCPUs (Intel Xeon).", "r²SCAN+rVV10 search for saddles and their ends in our DFT code, with the learned potential PET-MAD choosing the steps (146 atoms): 1,292 s on 16 vCPUs (AMD EPYC).", "r²SCAN+rVV10 relaxation of a molecule in our DFT code, with the learned potential PET-MAD choosing the steps (2 atoms): 22 s on 8 vCPUs (Intel Xeon).", "r²SCAN+rVV10 single point of a molecule in our DFT code, with a search for lower electronic states (2 atoms): 24 s on 8 vCPUs (Intel Xeon).", "rev-vdW-DF2 single point of a molecule in our DFT code, with a search for lower electronic states (2 atoms): 8 s on 8 vCPUs (AMD EPYC).", "RPBE single point of a molecule in our DFT code, with a search for lower electronic states (2 atoms): 5 s on 8 vCPUs (AMD EPYC).", "HSE06-D3(BJ) single point of a molecule in our DFT code, with a search for lower electronic states (2 atoms): 7 s on 8 vCPUs (AMD EPYC).", "rev-vdW-DF2 single point in our DFT code, with a search for lower electronic states (146 atoms): 531 s on 16 vCPUs (Intel Xeon).", "RPBE single point in our DFT code, with a search for lower electronic states (146 atoms): 122 s on 16 vCPUs (AMD EPYC).", "HSE06-D3(BJ) single point in our DFT code, with a search for lower electronic states (146 atoms): 589 s on 16 vCPUs (AMD EPYC).", "rev-vdW-DF2 single points on 4 structures in our DFT code, with a search for lower electronic states (146 atoms): 302 s on 16 vCPUs (AMD EPYC).", "RPBE single points on 4 structures in our DFT code, with a search for lower electronic states (146 atoms): 232 s on 16 vCPUs (AMD EPYC).", "HSE06-D3(BJ) single points on 4 structures in our DFT code, with a search for lower electronic states (146 atoms): 79 s on one H200.", "r²SCAN+rVV10 force constants by finite differences in our DFT code, 5 runs (144 to 146 atoms): 444 to 2,319 s each on 16 vCPUs (AMD EPYC).", "r²SCAN+rVV10 force constants by finite differences in our DFT code (2 atoms): 17 s on 8 vCPUs (AMD EPYC)."]}